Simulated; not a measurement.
{"formula": "LiLa4CuO8", "space_group": "Cmmm", "property": "surface energy and band edges", "of": {"face": "(1 3 1)", "termination": "half a plane of O, with 2 La at 1.15 Å beneath it as cut"}, "method": {"name": "r²SCAN on a slab, with HSE06 for the band edges that are marked so", "program": "dft", "known_error": "In our tests on ten faces, ionisation energies were on average 0.4 eV off in HSE06 and 0.8 in r²SCAN, and up to 1.1 and 1.7 too low (MgO), and seven faces' affinities 0.3 and 0.4 eV off on average, and up to 0.9 and 1.2; the surface energy is untested."}, "notes": ["The cut leaves half of one plane on each side, and a face that ends in a whole plane can have very different values.", "The cut breaks 28.0 La–O (2.41 to 2.71 Å), 3.1 Cu–O (2.44 Å) and 3.1 Li–O (1.91 Å) bonds per nm², for the two new faces together.", "The slab is bare and stoichiometric. A learned potential (PET-OMat) chose its cut and starting positions, from which r²SCAN relaxed it, with its middle held. A reconstruction may have been missed.", "The remaining notes are on the crystal's structure and ground state.", "In our tests on oxides and fluorides of Cu or Ag that is beyond divalent, the gap in r²SCAN was typically 45 to 65% narrower than HSE06's, which may itself be too wide."], "caution": "Some of these results are doubtful; see the notes after them.", "values": {"surface_energy_J_per_m2": 1.16, "ionisation_energy_eV": 5.63, "electron_affinity_eV": 4.49, "ionisation_energy_hse06_eV": 6.59, "electron_affinity_hse06_eV": 3.95, "gap_at_face_eV": 1.14, "tensile_surface_stress_averaged_over_directions_N_per_m": -0.4, "outer_atoms_move_out_from_slab_middle_A": {"O": {"least": -0.49, "greatest": -0.21}}}, "structure": {"cell": {"a": 5.267, "b": 13.195, "c": 5.259}, "sites": [["Li", "2a", 0, 0, 0], ["La", "4i", 0, 0.3609, 0], ["La", "4j", 0, 0.1377, 0.5], ["Cu", "2c", 0.5, 0, 0.5], ["O", "4i", 0, 0.1785, 0], ["O", "4j", 0, 0.3149, 0.5], ["O", "8o", 0.2578, 0, 0.2561]], "relaxed_in": "r²SCAN", "starting_structure": "a measured one from the Crystallography Open Database", "slab": {"atoms": 84, "thickness_A": 17.0, "surface_cell": {"a": 7.44, "b": 8.84, "gamma": 102.1}}}, "ground_state": {"method": "r²SCAN", "program": "dft", "energy_above_hull_meV_per_atom": 0, "magnetic_order": "none"}, "notes_on_the_results": {"notes": ["The surface stress isn't converged with thickness: a thinner slab gives -0.7 N/m.", "Another cut of this face gives 1.01 J/m².", "The remaining notes are on the crystal's structure and ground state.", "Learned potentials relaxed some other structures of this formula and put them higher, and DFT didn't calculate them, so one may still be lower."]}, "run_times": {"this_property": ["The learned potential PET-OMat, first guess at the structure, which DFT may not use (14 atoms): 10 s on 4 vCPUs (AMD EPYC).", "The learned potential PET-OMat, screening and relaxations of candidate slabs, 4 runs: from 93 s (at most 128 atoms, 1 face) to 9.6 min (at most 128 atoms, 13 faces) on 16 vCPUs (AMD EPYC), summing to 16 min.", "r²SCAN relaxation in a fixed cell, 8 runs (cell with vacuum): from 29 s (28 atoms, 16 k-points, 7 steps) to 1.7 min (140 atoms, 6 k-points, 6 steps) on 16 vCPUs (AMD EPYC), summing to 6.9 min.", "r²SCAN single point, 14 runs: from 15 s (56 atoms, 4 k-points, cell with vacuum) to 3.7 min (70 atoms, 88 k-points, cell with vacuum) on 16 vCPUs (AMD EPYC), summing to 11 min.", "r²SCAN single point, 5 runs: from 10 s (14 atoms, 4×4×4 k-mesh) to 33 s (28 atoms, 9 k-points, cell with vacuum) on 4 vCPUs, summing to 83 s.", "r²SCAN single point with band energies, 4 runs (cell with vacuum): from 61 s (42 atoms, 16 k-points, bands at 38 k-points) to 2.8 min (140 atoms, 6 k-points, bands at 14 k-points) on 16 vCPUs (AMD EPYC), summing to 6.6 min.", "r²SCAN single point with band energies, 2 runs (14 atoms, bands at 1 k-point): 9 s (36 k-points) and 12 s (90 k-points) on 4 vCPUs (AMD EPYC).", "HSE06 single point with band energies (14 atoms, 90 k-points, bands at 3 k-points): 20 s on 16 vCPUs (AMD EPYC).", "HSE06 single point, 4 runs (cell with vacuum): from 43 s (28 atoms, 9 k-points) to 2.8 min (84 atoms, 4 k-points) on 16 vCPUs (AMD EPYC), summing to 6.5 min.", "Together these used 13 vCPU-hours.", "These runs were for 5 cuts of its faces together."]}}